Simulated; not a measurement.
{"formula": "MgIn2Se4", "space_group": "R-3m", "property": "lattice thermal conductivity", "of": {"temperature_K": 300}, "method": {"name": "the phonons' Boltzmann equation with three-phonon, four-phonon and isotope scattering, and wave-like tunnelling between branches, on forces from r²SCAN+rVV10", "program": "The DFT code, phono3py 4.13 and FourPhonon 1.3, with our own scripts for the force constants", "known_error": "In our test of r²SCAN+rVV10 near 300 K on 14 crystals of layers or chains, and none of molecules, it was typically a factor of 1.4 from the measured value, and mostly too high."}, "notes": ["The crystal is taken as perfectly ordered, and any mixing of its elements on one kind of site, as in a solid solution, would usually lower the conductivity, and greatly if their masses differ widely.", "The conductivity is a mean over directions, for the perfect lattice as it is at 0 K, whether or not that survives to this temperature.", "The force constants were fitted to the forces in 114 randomly displaced supercells, with Born charges found by perturbation theory with r²SCAN.", "Across weak bonds the value is the least sure: in three layered crystals, other random supercells moved it by 11 to 24%, and the ratio of the best direction to the worst by up to 37%.", "The strongest bonds set the cubic forces' share, which says little of a loosely held atom.", "The carriers' medians are weighted by the heat that each mode carries, and that of the free path needn't be the product of the other two. These medians follow whichever modes still carry the heat, so more scattering can raise them.", "The carriers' speed along a direction is only its part that way, and the figures that name no direction are of the mean.", "Branches are counted from the lowest at each wavevector.", "The phonons' mesh has 1,521 wavevectors, and a listed mode's share of the heat is that of all its equivalent wavevectors together. The modes nearest Γ also stand for the longer waves that the mesh misses, so their shares, and those of the lowest frequencies, depend on the mesh.", "Tunnelling between branches is in the conductivity, and is left out of the shares of the heat and of the medians.", "The grains' walls are taken to scatter every phonon. The values by axis within one grain include tunnelling.", "An element's sites are numbered in the order in which the structure lists them.", "Wavevectors q are in the reciprocal axes of the conventional cell."], "caution": "The crystal's structure or ground state is in some doubt; see the notes after the results.", "structure": {"cell": {"a": 4.067, "c": 39.796}, "sites": [["Mg", "3a", 0, 0, 0], ["In", "6c", 0, 0, 0.2366], ["Se", "6c", 0, 0, 0.1273], ["Se", "6c", 0, 0, 0.2994]], "relaxed_in": "r²SCAN+rVV10", "starting_structure": "a calculated one from the Materials Project"}, "values": {"conductivity_W_per_m_K": 6.5, "conductivity_by_axis_W_per_m_K": {"a": 8.9, "b": 8.9, "c": 1.4}, "isotopically_pure_conductivity_W_per_m_K": 6.6, "conductivity_in_100_nm_grains_W_per_m_K": 4.0, "conductivity_by_axis_within_one_100_nm_grain_W_per_m_K": {"a": 5.7, "b": 5.7, "c": 0.7}, "frequency_below_which_heat_is_carried_in_100_nm_grains_cm-1": {"50%": 52, "90%": 89}, "percent_of_heat_by_the_lowest_three_branches_in_100_nm_grains": 46, "lattice_thermal_diffusivity_mm2_per_s": 4.4, "isochoric_heat_capacity_MJ_per_m3_K": 1.45, "heat_carriers": {"median_free_path_nm": 47, "median_speed_km_per_s": 1.8, "median_lifetime_ps": 25, "percent_of_heat_capacity_that_carries_half_the_heat": 2.8}, "heat_carriers_along_the_best_direction": {"median_speed_km_per_s": 1.5, "median_lifetime_ps": 23, "percent_of_heat_capacity_that_carries_half_the_heat": 2.0}, "heat_carriers_along_the_worst_direction": {"median_speed_km_per_s": 1.3, "median_lifetime_ps": 78, "percent_of_heat_capacity_that_carries_half_the_heat": 0.12}, "frequency_below_which_heat_is_carried_cm-1": {"50%": 44, "90%": 80}, "percent_of_heat_by_frequency_cm-1": {"0 to 20": 13, "20 to 30": 17, "30 to 40": 15, "40 to 50": 15, "50 to 60": 14, "60 to 70": 11, "70 to 80": 6, "80 to 90": 3, "90 to 100": 2, "over 100": 4}, "percent_of_heat_by_branch": {"1": 16, "2": 20, "3": 18, "4": 11, "5": 10, "6": 10, "7 to 21": 15}, "modes_that_carry_the_most_heat": [{"branch": 3, "at": "q = (1/13, 0, 0)", "equivalent_wavevectors": 6, "frequency_cm-1": 28, "speed_km_per_s": 3.6, "lifetime_ps": 67, "percent_of_heat": 2.7}, {"branch": 3, "at": "q = (0, 1/13, 1/3)", "equivalent_wavevectors": 6, "frequency_cm-1": 29, "speed_km_per_s": 3.5, "lifetime_ps": 66, "percent_of_heat": 2.2}, {"branch": 3, "at": "q = (1/13, 0, 1/3)", "equivalent_wavevectors": 6, "frequency_cm-1": 28, "speed_km_per_s": 3.6, "lifetime_ps": 62, "percent_of_heat": 2.1}, {"branch": 2, "at": "q = (1/13, 0, 0)", "equivalent_wavevectors": 6, "frequency_cm-1": 15, "speed_km_per_s": 1.9, "lifetime_ps": 120, "percent_of_heat": 1.4}, {"branch": 1, "at": "q = (1/13, 0, 1/3)", "equivalent_wavevectors": 6, "frequency_cm-1": 13, "speed_km_per_s": 1.9, "lifetime_ps": 120, "percent_of_heat": 1.2}, {"branch": 1, "at": "q = (1/13, 0, 0)", "equivalent_wavevectors": 6, "frequency_cm-1": 10, "speed_km_per_s": 1.6, "lifetime_ps": 130, "percent_of_heat": 1.2}, {"branch": 2, "at": "q = (1/13, 1/13, 1/3)", "equivalent_wavevectors": 12, "frequency_cm-1": 28, "speed_km_per_s": 2.2, "lifetime_ps": 64, "percent_of_heat": 1.1}, {"branch": 2, "at": "q = (1/13, 0, 1/3)", "equivalent_wavevectors": 6, "frequency_cm-1": 16, "speed_km_per_s": 1.9, "lifetime_ps": 100, "percent_of_heat": 1.1}], "heat_capacity_weighted_anharmonic_linewidth_percent_of_frequency": 1.7, "cubic_forces_at_classical_thermal_displacements_percent_of_harmonic": 20, "four_phonon_percent_of_heat_carrying_phonons_scattering": 15, "tunnelling_percent_of_conductivity": 2}, "ground_state": {"method": "r²SCAN+rVV10", "program": "dft", "energy_above_hull_meV_per_atom": 0, "magnetic_order": "none"}, "notes_on_the_results": {"notes": ["The conductivity would be 21% higher without four-phonon scattering, and 9% lower in the relaxation-time approximation.", "Our own correction for the longest sound waves, which phono3py's mesh samples poorly, gives 7% of the conductivity.", "By the fitted force constants, the lowest optical mode at Γ is 27 cm⁻¹, moving the atoms mostly perpendicular to c, with 62% of its kinetic energy on In and 38% on Se (38% on Se1); and the lowest mode of the waves that double the cell, at q = (0, 0, 3/2), is 15 cm⁻¹, moving the atoms mostly perpendicular to c, with 62% of its kinetic energy on Se (41% on Se2 and 21% on Se1) and 31% on In. Under 40 cm⁻¹ the fit can be off by tens of cm⁻¹, and can hide a weak instability. A mode can be low because its atoms are heavy, so these shares needn't show which atom is held most loosely.", "A separate calculation of its harmonic spectrum, by frozen waves, found no imaginary mode at its own wavevectors.", "The remaining notes are on the crystal's structure and ground state.", "At its size, the gap in r²SCAN+rVV10 is typically 20 to 40% too narrow, by our tests, and can be under half the real one."]}, "run_times": {"this_property": ["Drawing of randomly displaced supercells: 1 s on 4 vCPUs (AMD EPYC).", "r²SCAN+rVV10 single point, 70 runs: from 14 s (21 atoms, 16 k-points) to 2.2 min (35 atoms, 12 k-points) on 4 vCPUs, summing to 44 min.", "r²SCAN+rVV10 single point (35 atoms, 24 k-points): 3 s on one H100 GPU.", "r²SCAN+rVV10 single point, 47 runs: from 5 s (21 atoms, 18 k-points) to 88 s (35 atoms, 24 k-points) on 16 vCPUs, summing to 11 min.", "r²SCAN DFPT permittivity and Born charges with their ground state (7 atoms, 128 k-points, 432-point k-mesh for the density and further k-points of its own for the field's response): 46 s on 16 vCPUs (AMD EPYC).", "phono3py and FourPhonon, phonon Boltzmann transport with three-phonon scattering and randomly sampled four-phonon processes, after a fit of force constants to given forces (7 atoms, 1,521 three-phonon q-points): 3.6 min on 16 vCPUs (Intel Xeon).", "Together these used 7.2 vCPU-hours and 3 s of an H100."]}}